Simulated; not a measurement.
{"formula": "C13H8Br3CuN2O", "space_group": "Pc", "property": "band gap under pressure", "method": {"name": "r²SCAN+rVV10, from cells of slightly less and more volume with the shape and atoms relaxed, at 0 K", "program": "dft", "known_error": "In our tests of r²SCAN on nine mostly stiff crystals without moments, the gap's dE/d ln V was on average 1.0 eV from the measured one and its dE/dP 7 meV per GPa, though a soft crystal's error per GPa can be many times that."}, "notes": ["Its molecules, chains or layers are only weakly bound to one another, so the modulus, and any slope per GPa, is rough.", "The remaining notes are on the crystal's structure and ground state.", "r²SCAN binds monovalent Cu in halides too weakly against divalent Cu and the metal, by 0.3 to 0.5 eV for each Cu atom in our tests against measurement. So it makes the real CuCl, CuBr and CuI unstable, and halides with less Cu too stable.", "r²SCAN+rVV10 puts Cu's and Ag's filled d levels too high, so such a compound's gap is typically 0.6 to 1.1 eV too narrow, and can close."], "caution": "Some of these results are doubtful; see the notes after them.", "structure": {"cell": {"a": 3.948, "b": 14.382, "c": 12.097, "beta": 102.14}, "sites": [["N", "2a", 0, 0.0359, 0], ["N", "2a", 0.0917, 0.3309, 0.3016], ["H", "2a", 0.1388, 0.4272, 0.5808], ["H", "2a", 0.4878, 0.3208, -0.0063], ["H", "2a", 0.5716, 0.3432, 0.7252], ["H", "2a", 0.5969, 0.4326, 0.464], ["H", "2a", 0.7632, 0.1588, 0.299], ["H", "2a", 0.8035, 0.4126, 0.9116], ["H", "2a", 0.876, 0.0411, 0.9184], ["H", "2a", 0.9824, 0.0247, 0.5406], ["Cu", "2a", 0.1579, 0.2551, 0.4352], ["C", "2a", 0.14, 0.4565, 0.1943], ["C", "2a", 0.2095, 0.1046, 0.0489], ["C", "2a", 0.2407, 0.4574, 0.6631], ["C", "2a", 0.2583, 0.4165, 0.3001], ["C", "2a", 0.2529, 0.1881, 0.9921], ["C", "2a", 0.401, 0.099, 0.1616], ["C", "2a", 0.4805, 0.4109, 0.7452], ["C", "2a", 0.467, 0.2585, 0.0416], ["C", "2a", 0.4984, 0.4633, 0.3817], ["C", "2a", 0.6084, 0.4502, 0.8517], ["C", "2a", 0.621, 0.1678, 0.2125], ["C", "2a", 0.6584, 0.2493, 0.1527], ["C", "2a", 0.8887, 0.3226, 0.2006], ["O", "2a", 0.9072, 0.3967, 0.1316], ["Br", "2a", 0.0097, 0.2035, 0.8405], ["Br", "2a", 0.3415, 0.01, 0.7432], ["Br", "2a", 0.7243, 0.2088, 0.5345]], "relaxed_in": "r²SCAN+rVV10", "starting_structure": "a measured one from the Crystallography Open Database"}, "values": {"gap_slope_with_pressure_meV_per_GPa": -25.9, "gap_slope_with_log_volume_eV": 0.39, "least_direct_gap_slope_with_log_volume_eV": 0.39, "hydrostatic_bulk_modulus_GPa": 15.1}, "ground_state": {"method": "r²SCAN+rVV10", "program": "dft", "energy_above_hull_meV_per_atom": 287, "band_gap_eV": 1.55, "magnetic_order": "none"}, "notes_on_the_results": {"notes": ["With 2% less and more volume (steps of 0.02 in ln V), and the shape and atoms relaxed, the pressure changes by +0.33 and −0.27 GPa, which is a bulk modulus of 15.1 GPa. Each 1% of volume changes a by 0.21%, b by 0.30% and c by 0.60%, and the angles too.", "The r²SCAN+rVV10 gap changes by −9 meV when squeezed and by +7 meV when stretched, so dE/d ln V is 0.39 eV and dE/dP is −25.9 meV per GPa.", "The gap stays direct, so the least direct gap has nearly the same slope.", "A slope of under 1 eV in the volume is within the method's error, so even its sign is unsure."]}, "run_times": {"this_property": ["r²SCAN+rVV10 relaxation in a fixed cell, 9 runs (56 atoms, 64 k-points): from 47 s (1 step) to 2.5 min (9 steps) on 16 vCPUs (AMD EPYC), summing to 16 min.", "r²SCAN+rVV10 single point with band energies, 3 runs (56 atoms): from 27 s (16 k-points, bands at 33 k-points) to 35 s (16 k-points, bands at 43 k-points) on 16 vCPUs (AMD EPYC), summing to 91 s.", "Together these used 4.6 vCPU-hours."]}}